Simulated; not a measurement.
{"material": "amorphous Hf₅₉Si₂₆Sc₁₅ oxynitride with 43% N", "family": "amorphous high-κ oxides", "design": {"base": "Hf", "second": "Sc", "second_percent": 15, "third": "Si", "third_percent": 26, "fourth": null, "fourth_percent": 0, "nitrogen": 43}, "nominal_atomic_percent": {"Hf": 22.83, "N": 26.36, "O": 34.94, "Sc": 5.8, "Si": 10.06}, "method": "One cell of this glass, which learned potentials quenched from the melt and DFT then relaxed. One cell's values scatter about the glass's. Springs kept the hot anions from pairing. So fast a quench leaves more disorder than a real glass has, and the composition may really crystallise or unmix. VASP then calculated the cells in r²SCAN+rVV10 at one k-point, without spin. A cell counts as relaxed if no force is over 0.15 eV/Å. A learned potential proposes how the ions follow a strain or a field, and directions in which it slides are pinned. That can leave one cell's modulus a fifth too high. The moduli are Voigt's averages, an upper bound. Neighbours are counted within 1.32 times the cation's usual distance to its three nearest anions, and their means are over the cations. The mean bond length averages each kind of bond's median. The formation energy is from the elements' crystals and molecules, whose runs had their own cutoff and k-meshes, with no correction. The electrons' responses are plain r²SCAN's. The spectrum is of independent electrons on a finer mesh, with the empty bands raised by HSE06's shift. Tauc's line is fitted where α is 30,000 to 200,000 per cm, and no gap is given where it ends well below the cells' lowest transitions. The index is at 633 nm, from ε∞ in a finite field, with that spectrum's dispersion.", "check_against_measurements": {"summary": "Against measurements on dense films and bulk glasses of oxides and oxynitrides, this method's mean error, and its root-mean-square error in a change, were: density 1% low and 5% (45 cases); Young's modulus 18% low and 21% (29 cases); index 1% high and 3% (34 cases); dielectric constant κ 3% low and 37% (76 cases); Tauc gap 13% low and 23% (31 cases, and 1 with no value). Over amorphous materials of all sorts, they were 1% high and 2% for 50 bond lengths, and 1% high and 13% for 53 coordination numbers. No formation energy or thermal conductivity was compared.", "properties": {"density": {"bar": "met", "least_change_taken_as_resolved": "12%"}, "Young's modulus": {"bar": "missed, with an error in a change of 21% (23% among films), against a bar of 11% and 64% for predicting no change", "least_change_taken_as_resolved": "26%"}, "refractive index": {"bar": "missed, with an error in a change of 4.1% among films, against a bar of 3.5% and 19% for predicting no change", "least_change_taken_as_resolved": "7%"}, "dielectric constant κ": {"bar": "missed, with an error in a change of 37% (45% among films), against a bar of 15% and 90% for predicting no change", "least_change_taken_as_resolved": "57%"}, "Tauc gap": {"bar": "missed, with an error in a change of 23%, against a bar of 9% and 39% for predicting no change", "least_change_taken_as_resolved": "26%"}, "mean bond length": {"bar": "missed, with an error in a change of 2.7% among films, against a bar of 2% and 22% for predicting no change", "least_change_taken_as_resolved": "4%"}, "mean coordination number": {"bar": "missed, with an error in a change of 13% (15% among films), against a bar of 10% and 69% for predicting no change", "least_change_taken_as_resolved": "17%"}}}, "atoms_in_the_cell": {"Hf": 22, "N": 26, "O": 34, "Sc": 6, "Si": 10}, "density_g_per_cm3": 7.269, "youngs_modulus_gpa": 153.907, "mean_coordination": 5.289, "mean_bond_length_angstrom": 2.04, "formation_energy_ev_per_atom": -2.652, "static_dielectric_constant": 18.016, "refractive_index": 2.227, "tauc_gap_ev": 3.833, "bulk_modulus_gpa": 127.642, "shear_modulus_gpa": 59.239, "electronic_dielectric_constant": 4.738, "hse06_gap_between_levels_at_gamma_ev": 3.765, "failures": [], "structure_from_the_learned_potential": {"cubic_cell_side_angstrom": 10.683, "positions_angstrom": {"Hf": [[7.706, 6.674, 9.261], [10.144, 0.935, 10.004], [5.182, 3.497, 9.366], [8.131, 8.763, 1.377], [2.161, 7.318, 6.414], [2.974, 3.607, 1.126], [7.574, 9.853, 7.809], [0.018, 10.351, 6.442], [8.883, 4.921, 5.541], [10.437, 7.934, 3.667], [5.789, 3.444, 2.778], [10.251, 6.359, 0.807], [6.039, 1.156, 0.53], [2.954, 0.634, 0.338], [4.171, 10.104, 5.494], [10.403, 8.327, 9.002], [2.905, 1.093, 8.064], [5.131, 6.313, 0.908], [8.728, 0.921, 2.311], [7.465, 9.717, 4.567], [0.341, 4.11, 8.612], [8.527, 3.623, 0.093]], "N": [[8.993, 7.162, 7.87], [10.468, 1.39, 3.465], [6.15, 10.17, 6.077], [9.522, 2.651, 8.911], [0.887, 7.239, 2.147], [6.993, 5.219, 3.494], [5.223, 2.728, 4.488], [8.815, 9.272, 6.036], [4.076, 1.887, 9.737], [8.859, 7.103, 2.31], [9.684, 10.182, 8.501], [7.627, 3.474, 6.625], [4.56, 2.262, 1.514], [6.817, 10.436, 2.133], [1.333, 7.654, 10.235], [2.383, 5.631, 7.599], [0.468, 8.252, 7.005], [7.029, 5.483, 0.662], [9.367, 4.679, 1.757], [4.772, 4.026, 7.368], [9.004, 7.759, 10.469], [7.948, 1.176, 4.394], [4.236, 1.327, 6.505], [9.885, 1.654, 6.36], [9.54, 6.769, 5.075], [9.747, 2.205, 0.915]], "O": [[9.258, 10.351, 0.703], [7.298, 2.427, 1.783], [9.58, 3.546, 4.318], [6.554, 10.438, 9.718], [4.542, 9.55, 3.525], [1.814, 4.389, 2.565], [6.715, 7.859, 4.283], [7.512, 1.191, 7.648], [2.958, 1.084, 4.292], [2.847, 3.624, 5.495], [6.022, 8.102, 1.507], [4.345, 4.876, 2.198], [6.572, 8.193, 8.558], [3.372, 10.109, 9.187], [1.86, 1.873, 1.56], [10.254, 4.652, 6.921], [6.658, 5.808, 6.008], [4.494, 7.185, 9.905], [1.392, 0.985, 9.694], [6.851, 2.625, 9.997], [6.727, 5.006, 8.592], [3.337, 7.337, 1.585], [9.094, 9.505, 3.106], [9.606, 5.16, 9.77], [4.513, 6.312, 4.401], [4.111, 4.803, 10.413], [1.625, 6.893, 4.618], [0.721, 9.612, 4.497], [1.531, 4.582, 10.359], [1.938, 9.735, 1.453], [2.135, 3.074, 7.914], [1.915, 0.014, 6.744], [3.686, 8.52, 6.496], [4.578, 10.1, 0.851]], "Sc": [[0.085, 3.256, 2.447], [2.696, 6.162, 9.589], [2.799, 6.081, 3.253], [5.004, 9.103, 9.575], [6.383, 1.671, 5.889], [1.469, 0.317, 3.209]], "Si": [[6.12, 6.372, 4.487], [8.699, 2.309, 7.439], [6.355, 4.572, 7.049], [3.747, 2.27, 5.13], [1.912, 8.103, 1.126], [9.556, 7.752, 6.424], [9.454, 1.915, 4.745], [7.991, 5.637, 2.173], [3.076, 4.169, 7.038], [5.393, 9.516, 2.176]]}}, "structure_relaxed_by_dft": {"cubic_cell_side_angstrom": 10.715, "positions_angstrom": {"Hf": [[7.758, 6.691, 9.292], [10.164, 0.929, 10.02], [5.175, 3.52, 9.351], [8.167, 8.768, 1.371], [2.15, 7.36, 6.419], [3.027, 3.571, 1.123], [7.607, 9.907, 7.846], [0.008, 10.405, 6.422], [8.863, 4.949, 5.524], [10.475, 7.957, 3.675], [5.819, 3.436, 2.809], [10.309, 6.35, 0.81], [6.051, 1.179, 0.553], [2.947, 0.594, 0.343], [4.211, 10.139, 5.504], [10.456, 8.358, 9.026], [2.91, 1.108, 8.106], [5.142, 6.311, 0.909], [8.767, 0.908, 2.309], [7.491, 9.746, 4.58], [0.311, 4.136, 8.629], [8.544, 3.617, 0.108]], "N": [[9.053, 7.157, 7.895], [10.505, 1.4, 3.5], [6.181, 10.21, 6.096], [9.537, 2.66, 8.949], [0.907, 7.247, 2.154], [7.059, 5.228, 3.541], [5.235, 2.739, 4.528], [8.832, 9.294, 6.053], [4.01, 1.97, 9.849], [8.921, 7.113, 2.313], [9.705, 10.212, 8.513], [7.627, 3.508, 6.655], [4.592, 2.233, 1.6], [6.854, 10.459, 2.131], [1.354, 7.669, 10.265], [2.349, 5.661, 7.602], [0.458, 8.297, 7.011], [7.065, 5.52, 0.691], [9.398, 4.677, 1.765], [4.749, 4.101, 7.377], [9.074, 7.773, 10.498], [7.965, 1.178, 4.404], [4.26, 1.337, 6.55], [9.896, 1.674, 6.382], [9.579, 6.785, 5.093], [9.779, 2.195, 0.917]], "O": [[9.258, 10.384, 0.678], [7.323, 2.419, 1.775], [9.576, 3.558, 4.326], [6.535, 10.52, 9.722], [4.586, 9.583, 3.533], [1.826, 4.395, 2.529], [6.748, 7.887, 4.257], [7.539, 1.214, 7.671], [2.98, 1.063, 4.335], [2.827, 3.615, 5.51], [6.045, 8.124, 1.477], [4.378, 4.853, 2.202], [6.643, 8.24, 8.63], [3.432, 10.174, 9.221], [1.882, 1.85, 1.566], [10.219, 4.624, 6.941], [6.667, 5.854, 6.025], [4.516, 7.191, 9.931], [1.384, 0.937, 9.731], [6.827, 2.668, 10.043], [6.727, 5.043, 8.615], [3.36, 7.332, 1.582], [9.138, 9.533, 3.09], [9.626, 5.169, 9.808], [4.542, 6.34, 4.372], [4.134, 4.801, 10.454], [1.642, 6.907, 4.624], [0.731, 9.642, 4.499], [1.527, 4.622, 10.377], [1.96, 9.736, 1.471], [2.135, 3.093, 7.947], [1.881, 0.053, 6.804], [3.675, 8.574, 6.516], [4.604, 10.137, 0.853]], "Sc": [[0.086, 3.271, 2.458], [2.709, 6.162, 9.606], [2.797, 6.072, 3.244], [5.043, 9.122, 9.622], [6.406, 1.681, 5.922], [1.485, 0.328, 3.225]], "Si": [[6.151, 6.398, 4.483], [8.721, 2.346, 7.463], [6.351, 4.612, 7.064], [3.756, 2.27, 5.17], [1.93, 8.103, 1.133], [9.581, 7.771, 6.443], [9.47, 1.929, 4.763], [8.035, 5.654, 2.193], [3.047, 4.197, 7.047], [5.434, 9.54, 2.17]]}}, "run_times": ["melt and quench on the learned potential PET-MAD-S 1.6 (with VASP's single points, to correct its pressure), 6 runs (98 to 101 atoms): 7,157 to 10,677 s each on 4 vCPUs (AMD EPYC).", "r²SCAN+rVV10 relaxation in VASP, 6 runs (98 to 101 atoms): 538 to 3,297 s each on 16 vCPUs (AMD EPYC, Intel Xeon).", "r²SCAN response to a field in VASP, 4 runs (98 to 101 atoms): 1,548 to 2,586 s each on 16 vCPUs (AMD EPYC).", "r²SCAN+rVV10 force constants in VASP, 4 runs (98 to 101 atoms): 550 to 1,230 s each on 16 vCPUs (AMD EPYC, Intel Xeon).", "r²SCAN+rVV10 elastic constants in VASP, 6 runs (98 to 101 atoms): 899 to 1,800 s each on 16 vCPUs (AMD EPYC, Intel Xeon).", "HSE06 levels in VASP, 4 runs (98 to 101 atoms): 154 to 273 s each on 16 vCPUs (AMD EPYC, Intel Xeon).", "r²SCAN optical spectrum in VASP, 4 runs (98 to 101 atoms): 875 to 1,099 s each on 16 vCPUs (AMD EPYC)."]}